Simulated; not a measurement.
{"formula": "TiMoC2", "space_group": "R-3m", "property": "optical response and colour of a metal", "method": {"name": "r²SCAN", "program": "dft", "known_error": "In our tests on 21 metals, its reflectance near 633 nm missed the measured one by 4 percentage points in the median, but by 19 to 28 in copper, TiN and AuAl₂, and in an earlier test by 38 in VN."}, "notes": ["The spectrum is that of independent particles, without local fields or spin–orbit coupling. The free electrons' damping isn't calculated, but taken as 0.1 eV. The transitions between bands are smeared by 0.1 eV, and their lifetimes, which would smooth peaks and dips, are left out.", "A reflectance is a flat surface's at normal incidence, and the colour is that of its mirror reflection in daylight. They and ε are means over polarisations. The film is free-standing and has that mean ε, and the sunlight is AM1.5G. The sphere is far smaller than the wavelength, and a value for a range is a mean over photon energy. The dip is the lowest clear local minimum from 390 to 750 nm, and its place is only rough.", "The lowest plasmon is taken as the first energy at which ε₁ rises through zero with an ε₂ under 2, or under 5 if that zero is sharp. The strongest peak of energy loss can lie far higher. Over 8 eV ε₁ often grazes zero, so the plasmon can be many eV wide, and another zero could have counted. Its energy hasn't been tested against measurement."], "structure": {"cell": {"a": 3.052, "c": 15.125}, "sites": [["Ti", "3a", 0, 0, 0], ["Mo", "3b", 0, 0, 0.5], ["C", "6c", 0, 0, 0.2511]], "relaxed_in": "r²SCAN", "starting_structure": "a calculated one from the Materials Project"}, "values": {"unscreened_plasma_energy_of_free_electrons_eV": 5.09, "least_unscreened_plasma_energy_over_polarisations_eV": 4.26, "polarisation_of_plasmon_and_onset": "across c", "lowest_plasmon_eV": 13.33, "interband_onset_eV": null, "reflectance_percent": {"450 nm": 48, "550 nm": 41, "633 nm": 47, "650 nm": 49}, "permittivity_at_633_nm": {"ε1": 1.0, "ε2": 14}, "dip_in_reflectance": {"wavelength_nm": 530, "reflectance_percent": 41}, "interband_ε2": {"0.5 eV": 48, "0.75 eV": 41, "1 eV": 48, "1.25 eV": 29, "1.5 eV": 19, "2 eV": 14, "3 eV": 22, "5 eV": 12}, "colour_CIELAB": {"L*": 71, "a*": 6, "b*": -5, "C*": 8}, "sunlight_absorbed_by_an_opaque_piece_percent": 43, "daylight_through_a_10_nm_film_percent": 32, "width_of_hyperbolic_range_eV": 0.0, "absorption_of_a_small_sphere_in_water_um2_per_um3": {"400 to 700 nm": 12, "700 to 1350 nm": 5.7}, "mean_interband_ε2_from_800_to_2500_nm": 38}, "ground_state": {"method": "r²SCAN", "program": "dft", "energy_above_hull_meV_per_atom": 109, "magnetic_order": "none"}, "notes_on_the_results": {"notes": ["The free electrons' plasma energy is 5.09 eV (5.5 across c and 4.3 along c). The plasmon is given for light polarised across c, where the crystal conducts best. That polarisation's ε₁ first rises through zero at 1.95 eV, but with an ε₂ of 15 that is too damped to count as a plasmon. The lowest zero that is sharp, or has little loss, is the plasmon at 13.33 eV.", "Up to 8 eV, the mean ε₂ of the transitions between bands has local peaks of 54 at 0.6 eV and 23 at 3.0 eV. For light polarised across c, the ε₂ of the transitions between bands is already over 1 at 0.3 eV, the lowest energy that is looked at, so no onset is given. A clear window, in which it stays under 1 just above the plasmon, is looked for only where the plasmon lies under 5 eV.", "At 633 nm, depending on the polarisation, it reflects 49% across c and 42% along c, a contrast of 6 points by the unrounded values.", "Between 0.5 and 5 eV, a small sphere of it in water absorbs with its most prominent peak at 2.01 eV, where its cross-section for each volume is 13 μm² per μm³ and ε is 0.96 + 15i for the polarisation that absorbs most. By 5 eV that cross-section has risen further, to 37. The sphere's plasmon needs ε₁ near −3.5 and a small ε₂.", "From 0.57 eV to 1.09 eV, ε₁ is negative for one polarisation and positive for another, and that is the widest of several such stretches. But to count as hyperbolic it has to be larger in size than ε₂ in both, and no such range is 0.05 eV wide. Within that stretch it comes nearest at 0.72 eV, where ε is −39 + 59i across c and 19 + 30i along c.", "The remaining notes are on the crystal's structure and ground state.", "The crystal lies 109 meV per atom above another structure of this formula, one from our own calculations in space group P6_3/mmc."]}, "run_times": {"this_property": ["r²SCAN single point with independent-particle optics (4 atoms, 1,372 k-points, 25 empty bands, k·p interpolation between the k-points): 15 min on 4 vCPUs (AMD EPYC)."]}}